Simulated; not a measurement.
{"formula": "Ti2Cu4Zn", "space_group": "Immm", "property": "optical response and colour of a metal", "method": {"name": "r²SCAN", "program": "dft", "known_error": "In our tests on 21 metals, its reflectance near 633 nm missed the measured one by 4 percentage points in the median, but by 19 to 28 in copper, TiN and AuAl₂, and in an earlier test by 38 in VN."}, "notes": ["The spectrum is that of independent particles, without local fields or spin–orbit coupling. The free electrons' damping isn't calculated, but taken as 0.1 eV. The transitions between bands are smeared by 0.1 eV, and their lifetimes, which would smooth peaks and dips, are left out.", "A reflectance is a flat surface's at normal incidence, and the colour is that of its mirror reflection in daylight. They and ε are means over polarisations. The film is free-standing and has that mean ε, and the sunlight is AM1.5G. The sphere is far smaller than the wavelength, and a value for a range is a mean over photon energy.", "r²SCAN puts the filled d bands of Cu too high, so any transitions from them begin too low, in a true metal by some tenths of an eV.", "The lowest plasmon is taken as the first energy at which ε₁ rises through zero with an ε₂ under 2, or under 5 if that zero is sharp. The strongest peak of energy loss can lie far higher. Over 8 eV ε₁ often grazes zero, so the plasmon can be many eV wide, and another zero could have counted. Its energy hasn't been tested against measurement."], "values": {"unscreened_plasma_energy_of_free_electrons_eV": 4.56, "least_unscreened_plasma_energy_over_polarisations_eV": 2.6, "polarisation_of_plasmon_and_onset": "along a", "lowest_plasmon_eV": 14.17, "interband_onset_eV": null, "reflectance_percent": {"450 nm": 55, "550 nm": 61, "633 nm": 62, "650 nm": 62}, "permittivity_at_633_nm": {"ε1": -8.1, "ε2": 22}, "interband_ε2": {"0.5 eV": 67, "0.75 eV": 55, "1 eV": 50, "1.25 eV": 36, "1.5 eV": 31, "2 eV": 21, "3 eV": 11, "5 eV": 7.2}, "plasmonic_quality_−ε1/ε2_at_633_nm": 0.36, "colour_CIELAB": {"L*": 82, "a*": -2, "b*": 6, "C*": 6}, "sunlight_absorbed_by_an_opaque_piece_percent": 36, "daylight_through_a_10_nm_film_percent": 23, "width_of_hyperbolic_range_eV": 0.0, "absorption_of_a_small_sphere_in_water_um2_per_um3": {"400 to 700 nm": 17, "700 to 1350 nm": 4.1}, "mean_interband_ε2_from_800_to_2500_nm": 47}, "structure": {"cell": {"a": 2.555, "b": 4.163, "c": 17.323}, "sites": [["Ti", "4i", 0, 0, 0.4158], ["Cu", "4i", 0, 0, 0.1486], ["Cu", "4j", 0.5, 0, 0.274], ["Zn", "2a", 0, 0, 0]], "relaxed_in": "r²SCAN", "starting_structure": "a calculated one from the Alexandria database"}, "ground_state": {"method": "r²SCAN", "program": "dft", "energy_above_hull_meV_per_atom": 81, "magnetic_order": "none"}, "notes_on_the_results": {"notes": ["The free electrons' plasma energy is 4.56 eV (6.6 along a, 3.5 along b and 2.6 along c). The plasmon is given for light polarised along a, where the crystal conducts best. With the transitions between bands, the lowest plasmon lies at 14.17 eV, where that polarisation's ε₁ rises through zero and ε₂, with the free electrons' part, is 0.92.", "For light polarised along a, the ε₂ of the transitions between bands is already over 1 at 0.3 eV, the lowest energy that is looked at, so no onset is given. A clear window, in which it stays under 1 just above the plasmon, is looked for only where the plasmon lies under 5 eV.", "At 633 nm, by axis, ε is −17 + 28i along a, −3.7 + 20i along b and −3.5 + 18i along c. Depending on the polarisation, it reflects 72% along a, 58% along b and 56% along c, a contrast of 15 points by the unrounded values.", "The absorption of a small sphere of it in water has no strong, clear peak between 0.5 and 5 eV, but rises to 75 μm² per μm³ by 5 eV. The sphere's plasmon needs ε₁ near −3.5 and a small ε₂.", "From 0.3 eV, the lowest energy that is looked at, to 1.19 eV, ε₁ is negative for one polarisation and positive for another, and that is the widest of several such stretches. But to count as hyperbolic it has to be larger in size than ε₂ in both, and no such range is 0.05 eV wide. Within that stretch it comes nearest at 0.53 eV, where ε is −105 + 94i along a, −30 + 70i along b and 24 + 73i along c."]}, "run_times": {"this_property": ["r²SCAN single point with independent-particle optics (7 atoms, 720 k-points, 180-point k-mesh for the optics, 98 bands, k·p interpolation between the k-points): 70 s on 4 vCPUs (AMD EPYC)."]}}